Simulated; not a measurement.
{"formula": "Mg6InGa5", "space_group": "Immm", "property": "orbital make-up of the electronic states", "method": {"name": "r²SCAN, with Löwdin's projections of the states", "program": "our DFT code", "known_error": "In our tests on 61 crystals, our DFT code and VASP agreed within 0.05 eV on a centre and 1 point on a share nine times in ten, but another choice of orbitals often changes a share by 10 to 60% of itself, and typically moves a centre by 0.1 eV, or by 0.3 for an early metal's d and 0.7 for a metal's p."}, "notes": ["Our DFT code projects the states on free atoms' orbitals, made orthogonal by Löwdin's method, and our own script averages over energy, so counts and shares are approximate.", "A shell's centre is the mean energy of the middle 80% of its filled states, over all its element's atoms, and its marks are the means around their 10% and 90% points. Its count includes its share of the bonds, so a formally empty shell has one too.", "Energies are from the Fermi level, and states are counted down to −17 eV. A shell may have gaps between its marks, so its centre is a mean and needn't be a level. Weight in a distant band can pull a mark far out, and the centre too.", "Densities of states are of both spins, and are converged to about 5%, except beside narrow peaks and in dips. Those at the Fermi level are averaged over about 0.1 eV, so beside a steep edge they take in its tail.", "The rest of the states lies in shells that aren't named, such as most elements' outer s, or in no orbital, as between the atoms. Most metals' empty p shells aren't projected on, so their neighbours' counts and shares take in part of that weight.", "These states are calculated without spin–orbit coupling, which would split In 5p."], "structure": {"cell": {"a": 4.33, "b": 8.198, "c": 12.965}, "sites": [["Mg", "4g", 0, 0.2685, 0], ["Mg", "8l", 0, 0.2401, 0.3312], ["In", "2b", 0, 0.5, 0.5], ["Ga", "2c", 0.5, 0.5, 0], ["Ga", "4i", 0, 0, 0.1643], ["Ga", "4j", 0.5, 0, 0.3257]], "relaxed_in": "r²SCAN", "starting_structure": "a calculated one from the Alexandria database"}, "values": {"filled_shells": {"In 5s": {"electrons_per_atom": 1.4, "centre_eV": -5.6, "lower_mark_eV": -8.9, "upper_mark_eV": -1.5}, "In 5p": {"electrons_per_atom": 2.7, "centre_eV": -3.3, "lower_mark_eV": -7.5, "upper_mark_eV": -0.6}, "Ga 4s": {"electrons_per_atom": 1.5, "centre_eV": -5.99, "lower_mark_eV": -9.0, "upper_mark_eV": -1.6}, "Ga 4p": {"electrons_per_atom": 2.8, "centre_eV": -3.04, "lower_mark_eV": -7.1, "upper_mark_eV": -0.6}}, "states_at_the_fermi_level_per_eV_per_atom": 0.33, "mean_states_per_eV_per_atom_in_ranges_from_the_fermi_level": {"−1.5 to 0 eV": 0.34, "−0.3 to 0 eV": 0.33, "0 to 0.3 eV": 0.33, "0 to 1.5 eV": 0.35}, "shares_at_the_fermi_level_percent": {"Ga 4p": 53, "Ga 4s": 11, "In 5p": 10, "In 5s": 2, "the rest": 23}, "states_at_the_fermi_level_per_eV_per_atom_of_its_element": {"In 5s": 0.09, "In 5p": 0.39, "Ga 4s": 0.087, "Ga 4p": 0.41}}, "ground_state": {"method": "r²SCAN", "program": "our DFT code", "energy_above_hull_meV_per_atom": 45, "magnetic_order": "none"}, "notes_on_the_results": {"notes": ["Within 1.5 eV of the Fermi level the density of states, per eV and atom and averaged over about 0.1 eV, is highest (0.39) at +1.15 eV. Within 1.5 eV of the Fermi level it is lowest (0.32) at +0.05 eV.", "The remaining notes are on the crystal's structure and ground state.", "The crystal's relaxation began in space group C2/m with 12 atoms in the primitive cell, and ended within 0.03 Å of the higher symmetry of space group Immm."]}, "run_times": {"this_property": ["Our DFT code, r²SCAN single point with density of states (12 atoms, 9×9×9 k-mesh, 17×17×17 k-mesh for the density of states): 59 s on 16 vCPUs (AMD EPYC)."]}}